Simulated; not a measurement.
{"formula": "K2AgAsCl6", "space_group": "R-3", "property": "spin–orbit splittings at the band edges", "method": {"name": "r²SCAN with spin–orbit coupling", "program": "dft", "known_error": "In our tests on 11 semiconductors with no atom heavier than tellurium, r²SCAN's split-off energies were typically 5% under the measured ones (in Carrier and Wei, arXiv:cond-mat/0403409), while its gaps are usually too narrow, and its spin splittings have had only one test against measurement (Sakano et al., arXiv:1205.3005)."}, "notes": ["The bands, and so the gap, were made self-consistent with spin–orbit coupling, with no atom moved.", "The crystal has an inversion, which with time reversal keeps every level twofold, so no band's spins are split.", "Coordinates of k are in the reciprocal axes of the conventional cell.", "The remaining notes are on the crystal's structure and ground state.", "r²SCAN+rVV10 puts Cu's and Ag's filled d levels too high, so such a compound's gap is typically 1 to 2 eV too narrow, and can close."], "structure": {"cell": {"a": 7.259, "c": 17.02}, "sites": [["K", "6c", 0, 0, 0.2506], ["Ag", "3a", 0, 0, 0], ["As", "3b", 0, 0, 0.5], ["Cl", "18f", 0.0157, 0.4398, 0.2497]], "relaxed_in": "r²SCAN+rVV10", "starting_structure": "a calculated one from the Alexandria database"}, "values": {"r²SCAN_gap_without_the_coupling_eV": 1.81, "r²SCAN_gap_with_the_coupling_eV": 1.79, "valence_top_at": "zone-boundary point k = (0, 0.5, 1)", "conduction_bottom_at": "zone-boundary point k = (0.5, 0, 0.5)", "valence_spin_splitting_meV": 0, "valence_spin_splitting_coefficient_α_eV_Å": 0, "conduction_spin_splitting_meV": 0, "conduction_spin_splitting_coefficient_α_eV_Å": 0}, "ground_state": {"method": "r²SCAN+rVV10", "program": "dft", "energy_above_hull_meV_per_atom": 10, "magnetic_order": "none"}, "notes_on_the_results": {"notes": ["Without the coupling, neither edge is a threefold level that lies clear of the other bands, so no split-off energy is given."]}, "run_times": {"this_property": ["r²SCAN single point, 2 runs (10 atoms): 8 s (162 k-points) and 10 s (50 k-points) on 4 vCPUs (Intel Xeon).", "r²SCAN single point with band energies, 2 runs (10 atoms, 50 k-points): 11 s (bands at 32 k-points) and 15 s (bands at 41 k-points) on 4 vCPUs (Intel Xeon).", "r²SCAN+SOC single point with band energies (10 atoms, 50 k-points, with a search for the band edges over many further k-points): 12 s on 16 vCPUs (Intel Xeon).", "Together these used 6.1 vCPU-minutes."]}}